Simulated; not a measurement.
{"formula": "InZr4Te8", "space_group": "R-3m", "property": "optical response and colour of a metal", "method": {"name": "r²SCAN+rVV10", "program": "dft", "known_error": "In our tests on 21 metals, its reflectance near 633 nm missed the measured one by 4 percentage points in the median, but by 19 to 28 in copper, TiN and AuAl₂, and in an earlier test by 38 in VN."}, "notes": ["The spectrum is that of independent particles, without local fields or spin–orbit coupling. The free electrons' damping isn't calculated, but taken as 0.1 eV. The transitions between bands are smeared by 0.1 eV, and their lifetimes, which would smooth peaks and dips, are left out.", "A reflectance is a flat surface's at normal incidence, and the colour is that of its mirror reflection in daylight. They and ε are means over polarisations. The film is free-standing and has that mean ε, and the sunlight is AM1.5G. The sphere is far smaller than the wavelength, and a value for a range is a mean over photon energy. The dip is the lowest clear local minimum from 390 to 750 nm, and its place is only rough.", "The lowest plasmon is taken as the first energy at which ε₁ rises through zero with an ε₂ under 2, or under 5 if that zero is sharp. The strongest peak of energy loss can lie far higher. Over 8 eV ε₁ often grazes zero, so the plasmon can be many eV wide, and another zero could have counted. Its energy hasn't been tested against measurement."], "structure": {"cell": {"a": 7.993, "c": 23.011}, "sites": [["In", "3a", 0, 0, 0], ["Zr", "3b", 0, 0, 0.5], ["Zr", "9d", 0.5, 0, 0.5], ["Te", "6c", 0, 0, 0.2439], ["Te", "18h", 0.1651, 0.8349, 0.5775]], "relaxed_in": "r²SCAN+rVV10", "starting_structure": "a calculated one from the Alexandria database"}, "values": {"unscreened_plasma_energy_of_free_electrons_eV": 2.01, "least_unscreened_plasma_energy_over_polarisations_eV": 0.84, "polarisation_of_plasmon_and_onset": "across c", "lowest_plasmon_eV": 16.2, "interband_onset_eV": null, "reflectance_percent": {"450 nm": 28, "550 nm": 30, "633 nm": 42, "650 nm": 44}, "permittivity_at_633_nm": {"ε1": 2.0, "ε2": 8.4}, "dip_in_reflectance": {"wavelength_nm": 480, "reflectance_percent": 26}, "interband_ε2": {"0.5 eV": 11, "0.75 eV": 12, "1 eV": 13, "1.25 eV": 14, "1.5 eV": 18, "2 eV": 8.0, "3 eV": 7.1, "5 eV": 9.6}, "colour_CIELAB": {"L*": 64, "a*": 10, "b*": 7, "C*": 12}, "sunlight_absorbed_by_an_opaque_piece_percent": 61, "daylight_through_a_10_nm_film_percent": 52, "width_of_hyperbolic_range_eV": 0.0, "absorption_of_a_small_sphere_in_water_um2_per_um3": {"400 to 700 nm": 16, "700 to 1350 nm": 5.5}, "mean_interband_ε2_from_800_to_2500_nm": 13}, "ground_state": {"method": "r²SCAN+rVV10", "program": "dft", "energy_above_hull_meV_per_atom": 25, "magnetic_order": "none"}, "notes_on_the_results": {"notes": ["The free electrons' plasma energy is 2.01 eV (2.4 across c and 0.8 along c). The plasmon is given for light polarised across c, where the crystal conducts best. That polarisation's ε₁ first rises through zero at 0.56 eV, but with an ε₂ of 13 that is too damped to count as a plasmon. The lowest zero that is sharp, or has little loss, is the plasmon at 16.20 eV.", "Up to 8 eV, the mean ε₂ of the transitions between bands has local peaks of 18 at 1.5 eV and 11 at 4.4 eV. For light polarised across c, the ε₂ of the transitions between bands is already over 1 at 0.3 eV, the lowest energy that is looked at, so no onset is given. A clear window, in which it stays under 1 just above the plasmon, is looked for only where the plasmon lies under 5 eV.", "At 633 nm, by axis, ε is −2.3 + 9.1i across c and 11 + 6.8i along c. Depending on the polarisation, it reflects 47% across c and 33% along c, a contrast of 13 points by the unrounded values.", "Between 0.5 and 5 eV, a small sphere of it in water absorbs with its most prominent peak at 2.11 eV, where its cross-section for each volume is 21 μm² per μm³ and ε is −0.24 + 6.8i for the polarisation that absorbs most. By 5 eV that cross-section has risen further, to 49. The sphere's plasmon needs ε₁ near −3.5 and a small ε₂.", "From 7.08 eV to 8 eV, the highest that is looked at, ε₁ is negative for one polarisation and positive for another, and that is the widest of several such stretches. But to count as hyperbolic it has to be larger in size than ε₂ in both, and no such range is 0.05 eV wide. Within that stretch it comes nearest at 7.48 eV, where ε is 0.73 + 3.7i across c and −2.6 + 5.5i along c."]}, "run_times": {"this_property": ["r²SCAN+rVV10 single point with independent-particle optics (13 atoms, 196 k-points, 230 bands, k·p interpolation between the k-points): 52 s on 16 vCPUs (AMD EPYC)."]}}